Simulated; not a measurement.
{"formula": "K2TiMo3O12", "space_group": "R-3m", "property": "orbital make-up of the electronic states", "method": {"name": "r²SCAN, with Löwdin's projections of the states", "program": "our DFT code", "known_error": "In our tests on 61 crystals, our DFT code and VASP agreed within 0.05 eV on a centre and 1 point on a share nine times in ten, but another choice of orbitals often changes a share by 10 to 60% of itself, and typically moves a centre by 0.1 eV, or by 0.3 for an early metal's d and 0.7 for a metal's p."}, "notes": ["Our DFT code projects the states on free atoms' orbitals, made orthogonal by Löwdin's method, and our own script averages over energy, so counts and shares are approximate.", "A shell's centre is the mean energy of the middle 80% of its filled states, over all its element's atoms, and its marks are the means around their 10% and 90% points. Its count includes its share of the bonds, so a formally empty shell has one too.", "What a shell has below the lowest energy that is counted, as in the 2s bands of N, O and F, is left out, so its count can be short.", "Energies are from the valence-band top, and states are counted down to −12 eV, or −17 for K 3p. A shell may have gaps between its marks, so its centre is a mean and needn't be a level. Weight in a distant band can pull a mark far out, and the centre too.", "The shares of the highest filled and the lowest empty state are means over any states that are degenerate with them. Those within 0.3 eV can differ, since a flatter band nearby can outweigh that state.", "The rest of the states lies in shells that aren't named, such as most elements' outer s, or in no orbital, as between the atoms. Most metals' empty p shells aren't projected on, so their neighbours' counts and shares take in part of that weight.", "The remaining notes are on the crystal's structure and ground state.", "The gap in r²SCAN is typically 20 to 30% too narrow, by our tests."], "values": {"filled_shells": {"K 3p": {"electrons_per_atom": 6.0, "centre_eV": -12.06, "lower_mark_eV": -12.1, "upper_mark_eV": -12.0}, "Ti 3d": {"electrons_per_atom": 1.9, "centre_eV": -2.81, "lower_mark_eV": -4.9, "upper_mark_eV": -1.1}, "Mo 4d": {"electrons_per_atom": 3.3, "centre_eV": -4.08, "lower_mark_eV": -5.7, "upper_mark_eV": -1.9}, "O 2p": {"electrons_per_atom": 4.8, "centre_eV": -2.18, "lower_mark_eV": -4.9, "upper_mark_eV": -0.4}}, "shares_within_0.3_eV_of_the_valence_band_top_percent": {"O 2p": 97, "Mo 4d": 1, "the rest": 2}, "shares_within_0.3_eV_of_the_conduction_band_bottom_percent": {"Mo 4d": 65, "O 2p": 31, "Ti 3d": 1, "the rest": 4}, "shares_of_the_highest_filled_state_percent": {"O 2p": 98, "Mo 4d": 1, "the rest": 1}, "shares_of_the_lowest_empty_state_percent": {"Mo 4d": 66, "O 2p": 23, "Ti 3d": 6, "the rest": 5}}, "structure": {"cell": {"a": 7.263, "c": 17.538}, "sites": [["K", "6c", 0, 0, 0.3483], ["Ti", "3a", 0, 0, 0], ["Mo", "9d", 0.5, 0, 0.5], ["O", "18h", 0.1223, 0.8777, 0.1888], ["O", "18h", 0.125, 0.875, 0.9354]], "relaxed_in": "r²SCAN", "starting_structure": "a calculated one from the Alexandria database"}, "ground_state": {"method": "r²SCAN", "program": "our DFT code", "energy_above_hull_meV_per_atom": 82, "magnetic_order": "none"}, "notes_on_the_results": {"notes": ["The highest energy at which K 3p holds most of the states is −11.99 eV, and the next band begins 5.55 eV above that."]}, "run_times": {"this_property": ["Our DFT code, r²SCAN single point with density of states (18 atoms, 5×5×5 k-mesh, 10×10×10 k-mesh for the density of states): 21 s on 16 vCPUs (Intel Xeon)."]}}